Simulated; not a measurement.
{"formula": "BaPd4As6", "space_group": "C2/c", "property": "electric field gradients and quadrupole couplings", "method": {"name": "r²SCAN", "program": "dft", "known_error": "In our tests on 74 crystals, 83 quadrupole couplings of various elements lay typically 10% from the measured ones, and within 25% four times in five, though small ones can be far off."}, "notes": ["The gradients are for atoms at rest. Vzz is the tensor's principal value of largest size. A coupling is the size of eQVzz/h, for the isotope's tabulated quadrupole moment Q (Stone, IAEA, INDC(NDS)-0833, 2021). A site's number counts its element's sites in the structure's order."], "caution": "Some of these results are doubtful; see the notes after them.", "structure": {"cell": {"a": 8.779, "b": 8.402, "c": 12.02, "beta": 90.63}, "sites": [["Ba", "4e", 0, 0.1259, 0.25], ["Pd", "4a", 0, 0, 0], ["Pd", "4b", 0, 0.5, 0], ["Pd", "8f", 0.2057, 0.1994, 0.7504], ["As", "8f", 0.1153, 0.4743, 0.6918], ["As", "8f", 0.131, 0.2459, 0.9475], ["As", "8f", 0.2505, 0.3737, 0.4458]], "relaxed_in": "r²SCAN", "starting_structure": "a guess, made by putting other elements into another crystal's structure, and relaxing or resizing it with learned potentials"}, "values": {"sites": {"Ba": {"Vzz_1e21_V_per_m2": -4.62, "asymmetry": 0.66, "isotope": "137Ba", "quadrupole_coupling_size_MHz": 26.3, "highest_NQR_line_MHz": 14.1}, "Pd1": {"Vzz_1e21_V_per_m2": null}, "Pd2": {"Vzz_1e21_V_per_m2": null}, "Pd3": {"Vzz_1e21_V_per_m2": null}, "As1": {"Vzz_1e21_V_per_m2": 10.5, "asymmetry": 0.53, "Vzz_axis": "at 13° to its shortest bond (to As)", "isotope": "75As", "quadrupole_coupling_size_MHz": 79.0, "highest_NQR_line_MHz": 41.3}, "As2": {"Vzz_1e21_V_per_m2": 10.2, "asymmetry": 0.44, "Vzz_axis": "at 14° to its shortest bond (to As)", "isotope": "75As", "quadrupole_coupling_size_MHz": 76.6, "highest_NQR_line_MHz": 39.5}, "As3": {"Vzz_1e21_V_per_m2": 9.85, "asymmetry": 0.3, "Vzz_axis": "at 15° to its shortest bond (to As)", "isotope": "75As", "quadrupole_coupling_size_MHz": 74.1, "highest_NQR_line_MHz": 37.6}}}, "ground_state": {"method": "r²SCAN", "program": "dft", "energy_above_hull_meV_per_atom": 0, "magnetic_order": "none"}, "notes_on_the_results": {"notes": ["In 10²¹ V/m², Vzz comes out as +12.5 (asymmetry 0.42) at Pd1, −4.39 (asymmetry 0.51) at Pd2 and +10.9 (asymmetry 0.23) at Pd3. That isn't given as a value, since it's what is left of large parts that cancel, on which our codes have disagreed.", "By Löwdin's projections, As1's p orbital along the axis of Vzz holds 1.00 electrons, and the two across it 1.23 each on average; As2's p orbital along the axis of Vzz holds 1.01 electrons, and the two across it 1.24 each on average; As3's p orbital along the axis of Vzz holds 1.01 electrons, and the two across it 1.23 each on average. These counts move charge from anions to cations, so they compare only between sites with like neighbours, and to about 0.03 electron. In our tests such counts followed large changes of a gradient, but not always those of about 10%.", "At Ba, a coarser mesh of k-points may change the gradient by up to a quarter, or by 0.04 × 10²¹ V/m² where it is small.", "The remaining notes are on the crystal's structure and ground state.", "The ground state's bands, in r²SCAN, touch or overlap only slightly, and that functional can close a real gap."]}, "run_times": {"this_property": ["r²SCAN single point with electric field gradients, 2 runs (22 atoms): 36 s (192 k-points) and 87 s (486 k-points) on 16 vCPUs (Intel Xeon).", "r²SCAN single point (22 atoms, 192 k-points): 30 s on 16 vCPUs (AMD EPYC).", "Together these used 41 vCPU-minutes."]}}